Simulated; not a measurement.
{"formula": "Sr2GdUO6", "space_group": "Fm-3m", "property": "effective masses", "method": {"name": "r²SCAN+U without spin–orbit coupling or phonons, as the bare bands' conductivity masses, averaged over each edge's carriers at 300 K", "program": "The DFT code and BoltzTraP2 26.3.1"}, "notes": ["The distance to the next band is the least at one k-point, among the states within 0.1 eV of the edge.", "A density-of-states mass is that of one band with both spins which would hold as many carriers.", "The moments are held in their order, which a real crystal may have lost at 300 K. Another order, even of nearly the same energy, can halve or double a heavy mass.", "Values are capped at 50 mₑ. A heavier mass is only rough, and the interpolation's noise can make it far too light.", "These masses can depend strongly on the U, and with the same U two codes differed by a quarter in one of our tests. Real carriers in such a crystal may hop as small polarons, which are left out.", "In reality an actinide's 5f bands are much changed by spin–orbit coupling and by correlation, which are left out, so the figures for any edge that is made of them are only a rough guide.", "The remaining notes are on the crystal's structure and ground state.", "The ground state's moments on uranium are the spins alone, without the orbital moments that spin–orbit coupling brings. The real moments on uranium, and their order, may be quite different, or they may vanish.", "In our tests on UO₂, CeO₂ and CeF₃, the gap in r²SCAN+U was about 1 to 3 eV too narrow (against the measured gaps in Chen and Kaltsoyannis, J. Phys. Chem. C 126, 11426, 2022; Lukens et al., Chemical Science, 2023; and Itoh et al., Journal of Luminescence, 2009).", "With spin–orbit coupling a gap in r²SCAN+U is usually too narrow, so it needn't be nearer the real one than the gap without.", "r²SCAN+U can choose the wrong magnetic order, or give one to a crystal that really has none."], "caution": "Some of these results are doubtful; see the notes after them.", "values": {"electron_mass_mₑ": 0.48, "electron_density_of_states_mass_mₑ": 0.33, "effective_density_of_conduction_states_at_300_K_per_cm3": 4.7e+18, "conduction_bottom_at": "Γ", "distance_to_the_next_conduction_band_of_its_spin_eV": 0.48, "distance_to_the_conduction_bottom_of_the_other_spin_eV": 0.05, "hole_mass_mₑ": "over 50", "hole_density_of_states_mass_mₑ": 34, "effective_density_of_valence_states_at_300_K_per_cm3": 5e+21, "valence_top_at": "W", "distance_to_the_next_valence_band_of_its_spin_eV": 1.15, "distance_to_the_valence_top_of_the_other_spin_eV": 1.48}, "structure": {"cell": {"a": 8.719}, "sites": [["Sr", "8c", 0.25, 0.25, 0.25], ["Gd", "4a", 0, 0, 0], ["U", "4b", 0.5, 0.5, 0.5], ["O", "24e", 0.256, 0, 0]], "relaxed_in": "r²SCAN+U (U = 1 eV on uranium)", "starting_structure": "a guess, made by putting other elements into a known structure and scaling its cell"}, "ground_state": {"method": "r²SCAN+U", "program": "dft", "energy_above_hull_meV_per_atom": 138, "magnetic_order": "ferromagnetic", "kind_of_order_is_decided_in_this_method": false}, "notes_on_the_results": {"notes": ["Holes, whose edge lies at W: 1100 mₑ in all directions. Their density-of-states mass, that of one band with both spins which would hold as many carriers as all their valleys do, is 33.9 mₑ. At the edge's own wavevector, the next band of its spin lies 1.20 eV lower. Among the states within 0.1 eV of the edge, that vertical distance falls to about 1.15 eV. The other spin's edge lies about 1.48 eV lower.", "The remaining notes are on the crystal's structure and ground state.", "The magnetic order is undecided, since the lowest states are too close to rank with confidence."], "on_the_method": {"known_error": "We have no test on magnets or on bands as narrow as its holes', whose masses depend strongly on the functional and the U, and whose real carriers often hop as small polarons."}}, "run_times": {"this_property": ["r²SCAN+U single point with band energies, 2 runs (10 atoms, 6×6×6 k-mesh, spin-polarised): 42 s (bands at 20 k-points) and 44 s (bands at 27 k-points) on 4 vCPUs (Intel Xeon).", "r²SCAN+U single point with band energies, 3 runs (10 atoms, 6×6×6 k-mesh, spin-polarised): from 8 s (bands at 60 k-points) to 52 s (bands at 320 k-points) on 16 vCPUs, summing to 1.8 min.", "BoltzTraP2, band interpolation and Boltzmann transport (10 atoms, 5 bands, 67 irreducible k-points): 9 s on 4 vCPUs (Intel Xeon).", "Together these used 35 vCPU-minutes."]}}